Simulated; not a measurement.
{"formula": "Y3As2", "space_group": "P-3m1", "property": "orbital make-up of the electronic states", "method": {"name": "r²SCAN+rVV10, with Löwdin's projections of the states", "program": "our DFT code", "known_error": "In our tests on 61 crystals, our DFT code and VASP agreed within 0.05 eV on a centre and 1 point on a share nine times in ten, but another choice of orbitals often changes a share by 10 to 60% of itself, and typically moves a centre by 0.1 eV, or by 0.3 for an early metal's d and 0.7 for a metal's p."}, "notes": ["Our DFT code projects the states on free atoms' orbitals, made orthogonal by Löwdin's method, and our own script averages over energy, so counts and shares are approximate.", "A shell's centre is the mean energy of the middle 80% of its filled states, over all its element's atoms, and its marks are the means around their 10% and 90% points. Its count includes its share of the bonds, so a formally empty shell has one too.", "Energies are from the Fermi level, and states are counted down to −17 eV. A shell may have gaps between its marks, so its centre is a mean and needn't be a level. Weight in a distant band can pull a mark far out, and the centre too.", "Densities of states are of both spins, and are converged to about 5%, except beside narrow peaks and in dips. Those at the Fermi level are averaged over about 0.1 eV, so beside a steep edge they take in its tail.", "The rest of the states lies in shells that aren't named, such as most elements' outer s, or in no orbital, as between the atoms. Most metals' empty p shells aren't projected on, so their neighbours' counts and shares take in part of that weight.", "The d shell of Y is wide enough to take in part of the neighbours' states, so its weight in the filled states and at the Fermi level can be too high."], "caution": "The crystal's structure or ground state is in some doubt; see the notes after the results.", "structure": {"cell": {"a": 4.058, "c": 9.573}, "sites": [["Y", "1a", 0, 0, 0], ["Y", "2d", "1/3", "2/3", 0.3395], ["As", "2d", "1/3", "2/3", 0.8232]], "relaxed_in": "r²SCAN+rVV10", "starting_structure": "a calculated one from the Alexandria database"}, "values": {"filled_shells": {"Y 4d": {"electrons_per_atom": 2.0, "centre_eV": null, "lower_mark_eV": null, "upper_mark_eV": -0.4}, "As 4s": {"electrons_per_atom": 1.5, "centre_eV": -11.05, "lower_mark_eV": -11.4, "upper_mark_eV": -10.3}, "As 4p": {"electrons_per_atom": 3.9, "centre_eV": -3.04, "lower_mark_eV": -4.2, "upper_mark_eV": -2.0}}, "states_at_the_fermi_level_per_eV_per_atom": 0.44, "mean_states_per_eV_per_atom_in_ranges_from_the_fermi_level": {"−1.5 to 0 eV": 0.4, "−0.3 to 0 eV": 0.34, "0 to 0.3 eV": 0.54, "0 to 1.5 eV": 0.66}, "shares_at_the_fermi_level_percent": {"Y 4d": 88, "As 4p": 4, "the rest": 7}, "states_at_the_fermi_level_per_eV_per_atom_of_its_element": {"Y 4d": 0.65, "As 4s": 0.003, "As 4p": 0.045}}, "ground_state": {"method": "r²SCAN+rVV10", "program": "our DFT code", "energy_above_hull_meV_per_atom": 72, "magnetic_order": "none"}, "notes_on_the_results": {"notes": ["Part of Y 4d lies far down, among the s bands, which pull its lower mark down to −7.5 eV, and can pull its centre too, which comes out at −2.33 eV, so neither is given as a value.", "Within 1.5 eV of the Fermi level the density of states, per eV and atom and averaged over about 0.1 eV, is highest (1.07) at +0.55 eV. It stays above half of that from +0.23 to +0.72 eV. Within 1.5 eV of the Fermi level it is lowest (0.011) at −1.40 eV.", "The remaining notes are on the crystal's structure and ground state.", "Another structure of this formula, one built by analogy in space group Pnma, lies 20 meV per atom below the crystal."]}, "run_times": {"this_property": ["Our DFT code, r²SCAN+rVV10 single point with density of states (5 atoms, 400 k-points, 2,527-point k-mesh for the density of states): 10 s on 16 vCPUs (AMD EPYC)."]}}